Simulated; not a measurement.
{"formula": "SrCa3", "space_group": "P4/mmm", "property": "electric field gradients and quadrupole couplings", "method": {"name": "r²SCAN", "program": "dft", "known_error": "In our tests on 74 crystals, 83 quadrupole couplings of various elements lay typically 10% from the measured ones, and within 25% four times in five, though small ones can be far off."}, "notes": ["The gradients are for atoms at rest. Vzz is the tensor's principal value of largest size. A coupling is the size of eQVzz/h, for the isotope's tabulated quadrupole moment Q (Stone, IAEA, INDC(NDS)-0833, 2021). A site's number counts its element's sites in the structure's order."], "caution": "Some of these results are doubtful; see the notes after them.", "values": {"sites": {"Sr": {"Vzz_1e21_V_per_m2": -1.2, "asymmetry": 0.0, "isotope": "87Sr", "quadrupole_coupling_size_MHz": 8.84, "highest_NQR_line_MHz": 1.47}, "Ca1": {"Vzz_1e21_V_per_m2": 0.13, "asymmetry": 0.0, "Vzz_axis": "along c", "isotope": "43Ca", "quadrupole_coupling_size_MHz": 0.133, "highest_NQR_line_MHz": 0.028}, "Ca2": {"Vzz_1e21_V_per_m2": 0.01}}}, "structure": {"cell": {"a": 4.048, "c": 11.305}, "sites": [["Sr", "1a", 0, 0, 0], ["Ca", "1b", 0, 0, 0.5], ["Ca", "2h", 0.5, 0.5, 0.2634]], "relaxed_in": "r²SCAN", "starting_structure": "a calculated one from the Alexandria database"}, "ground_state": {"method": "r²SCAN", "program": "dft", "energy_above_hull_meV_per_atom": 18, "magnetic_order": "none"}, "notes_on_the_results": {"notes": ["At Ca2, a coarser mesh of k-points changes the gradient by 85%.", "At Sr, a coarser mesh of k-points may change the gradient by up to a quarter, or by 0.04 × 10²¹ V/m² where it is small.", "At Ca2 the asymmetry comes out as 0.00, with Vzz along c, and 43Ca's coupling and highest NQR line as 0.008 and 0.0017 MHz. Only Vzz is given as a value, and it shows only that the gradient is near zero, since in a metal so small a one may be mostly the k-mesh's noise."]}, "run_times": {"this_property": ["r²SCAN single point with electric field gradients (4 atoms, 5,488 k-points): 11 s on 16 vCPUs (AMD EPYC).", "r²SCAN single point with electric field gradients (4 atoms, 1,960 k-points): 15 s on 4 vCPUs (Intel Xeon).", "Together these used 3.9 vCPU-minutes."]}}